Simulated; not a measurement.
{"formula": "C11H8Cl2N2O2", "space_group": "P-1", "property": "Bader charges", "method": {"name": "r²SCAN+rVV10, with Bader's analysis of the density", "program": "our DFT code", "known_error": "In our tests on over 100 crystals, our DFT code's and VASP's mean charges of an element differed by 0.01 e in the median, and by about 0.3 e at most, in perchlorates, where our DFT code's match a calculation with all the electrons."}, "notes": ["Sites are numbered by element in the order of the structure's list, and are given only where an element's atoms differ by 0.05 e or more.", "A Bader charge is not an oxidation state: in a salt it's usually smaller, and in an alloy it also counts how the atoms share the space.", "Our own script averages the atoms' charges, and gives any maximum of the density on a bond between two like atoms of a non-metal or metalloid to those atoms.", "The remaining notes are on the crystal's structure and ground state.", "In a crystal of molecules, the gap in r²SCAN+rVV10 was typically 35 to 45% narrower than by G₀W₀ in our tests."], "structure": {"cell": {"a": 4.064, "b": 10.158, "c": 13.163, "alpha": 88.31, "beta": 85.98, "gamma": 87.82}, "sites": [["C", "2i", 0.0726, 0.1677, 0.048], ["C", "2i", 0.0868, 0.8348, 0.7706], ["C", "2i", 0.0876, 0.1106, 0.1444], ["C", "2i", 0.1204, 0.7179, 0.9632], ["C", "2i", 0.1946, 0.7433, 0.5464], ["C", "2i", 0.2742, 0.8692, 0.5965], ["C", "2i", 0.2843, 0.7216, 0.7846], ["C", "2i", 0.3003, 0.6625, 0.8808], ["C", "2i", 0.2786, 0.2411, 0.6703], ["C", "2i", 0.388, 0.6084, 0.399], ["C", "2i", 0.3957, 0.3691, 0.6834], ["H", "2i", 0.1026, 0.1869, 0.7188], ["H", "2i", 0.2103, 0.1236, 0.9836], ["H", "2i", 0.257, 0.9525, 0.5429], ["H", "2i", 0.2361, 0.5264, 0.422], ["H", "2i", 0.3268, 0.4346, 0.7448], ["H", "2i", 0.4303, 0.679, 0.721], ["H", "2i", 0.4553, 0.575, 0.892], ["H", "2i", 0.5291, 0.8629, 0.6189], ["O", "2i", 0.0107, 0.3326, 0.4196], ["O", "2i", 0.0489, 0.8987, 0.68], ["N", "2i", 0.384, 0.7192, 0.4562], ["N", "2i", 0.4096, 0.1879, 0.586], ["Cl", "2i", 0.1408, 0.6445, 0.0837], ["Cl", "2i", 0.3189, 0.9661, 0.1607]], "relaxed_in": "r²SCAN+rVV10", "starting_structure": "a measured one from the Crystallography Open Database"}, "values": {"mean_charges_e": {"C": 0.33, "H": 0.11, "O": -1.19, "N": -0.84, "Cl": -0.25}, "charges_of_unlike_sites_e": {"C1": 0.06, "C2": 0.57, "C3": 0.08, "C4": 0.05, "C5": 1.5, "C6": 0.48, "C7": 0.0, "C8": 0.03, "C9": 0.55, "C10": 0.34, "C11": -0.01, "H1": 0.12, "H2": 0.11, "H3": 0.12, "H4": 0.18, "H5": 0.09, "H6": 0.08, "H7": 0.09, "H8": 0.12, "N1": -0.94, "N2": -0.75}, "mean_basin_volumes_Å3": {"C": 9.5, "H": 6.0, "O": 15.3, "N": 12.5, "Cl": 29.7}}, "ground_state": {"method": "r²SCAN+rVV10", "program": "our DFT code", "energy_above_hull_meV_per_atom": 370, "magnetic_order": "none"}, "notes_on_the_results": {"notes": ["The remaining notes are on the crystal's structure and ground state.", "Its volume ends 7% smaller than in the measured structure from which it began. The calculation leaves out thermal and zero-point expansion."]}, "run_times": {"this_property": ["Our DFT code, r²SCAN+rVV10 single point with Bader charges (50 atoms, 80 k-points): 19 s on 16 vCPUs (AMD EPYC)."]}}